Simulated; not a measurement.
{"step": "CH3* → CH2* + H*", "face": "MnP-type RhSi(011)", "about": "Part of a network of reactions for the thermal atomic layer deposition of RhSi on itself. The slab was cut from the crystal at rev-vdW-DF2's lattice (a = 5.570, b = 3.107, c = 6.393 Å), and is 7.0 Å thick, with its lowest 50% of atoms held and Si outermost. In rev-vdW-DF2 it had the lowest surface energy of 38 endings of 9 low-index faces that aren't polar, each in its smallest cell, at chemical potentials midway between those of the film's equilibria with its two neighbouring solids. In rev-vdW-DF2's tests of this slab with Cl, CO and an adatom, a finer k-mesh than the energies' moved an energy of adsorption by up to 0.02 eV (1.2%), and more held layers by 0.05 eV (3.8%), where the percentages are of those energies' mean size. The film is taken to be this form of the crystal, though it may grow in another, or be amorphous.", "method": "Plane-wave PAW DFT in our DFT code. rev-vdW-DF2 made the structures and vibrations, from starts that learned potentials proposed, and r²SCAN+rVV10, optB88-vdW and RPBE are single points on those structures. optB88-vdW is close kin to rev-vdW-DF2, so their agreement shows little, and RPBE has no dispersion, so it binds large fragments too weakly. A star marks what is adsorbed. Each fragment is alone in its cell on a clean face, where a film that grows is crowded and rough. Energies are electronic, with no zero-point energy unless they say so. The slab is Rh48Si48, with its lowest 48 atoms held, in a cell of 1.58 nm² by 22.5 Å, with a dipole correction. Its k-mesh is 2×2 shifted for structures and 2×2 shifted for energies, which are extrapolated from a Gaussian smearing of 0.2 eV. Each energy had a search for lower electronic states. rev-vdW-DF2's also tested for a magnet, and the other methods have spin only where it found one. Wavenumbers are with the slab held still, so by the reduced mass the stretch of a bond to one of its atoms is too low, by up to about half where that atom is much the lighter. Reactants and products are each at their lowest found, and apart, from runs that aren't among those timed here. Atoms count as bonded within 1.22 times the sum of their covalent radii plus 0.1 Å, and hollows of different stacking aren't told apart.", "search": "The learned potential PET-MAD began 18 scans and 40 guesses with the bonds half made, and refined the lowest, which it also tried at 24 other places. Another learned potential climbed from 32 copies of the lowest tops. DFT tried 4 of the lowest paths, and a lower one may exist. Moves between sites and conformers are taken to be faster than the step. One calculator jumped between all these structures, which is the likely cause of any warning on its trajectory's energy.", "known_errors": ["Against 15 barriers of small molecules on Ru, Rh, Ir and NiAl, derived from measurements (three are those of functionals that match molecular beams, one of them RPBE), the mean absolute error was 0.41 eV (46% of the mean size) in rev-vdW-DF2, 0.50 (55%) in r²SCAN+rVV10, 0.35 (39%) in optB88-vdW and 0.16 (18%) in RPBE. On average rev-vdW-DF2 put the 7 from the gas 0.56 eV (77%) too low, the 5 splittings on the surface 0.29 eV (31%) too low and the 3 recombinations 0.28 eV (22%) too high. In rev-vdW-DF2, 29 differences between them of over 0.2 eV (0.87 on average) were 58% off, and 86% had the right sign. So rev-vdW-DF2 missed our pass mark (0.2 eV and 25%, with differences under 50% off and 85% right in sign). RPBE met it. Trends between faces are barely tested. No measured case had a halogen, a precursor or a large ligand, or was on Mo or a silicide.", "A random 162 steps were searched again on PET-MAD alone, about three times as hard and from another seed. In rev-vdW-DF2 its top was over 0.1 eV lower (about 14% of a typical barrier) in 24, and that much higher in 11. Only 10 of the lower ones were converged saddles that lead to the products, and those were at most 0.5 eV lower.", "As a test of the program alone, VASP made r²SCAN+rVV10 single points on the same structures for 1099 steps of smaller fragments without spin. Its barriers differed from our DFT code's by a mean 0.004 eV (0.6% of their mean size), and by at most 0.03."], "outcome": "The top is a saddle that was converged on DFT's forces, with a negative curvature along its mode. DFT relaxations from its two sides gave the structures before and after it. Those could stop at 0.05 eV/Å, so either may be a shelf and no true minimum.", "top_above_the_reactants_eV": {"rev-vdW-DF2": 1.26, "r²SCAN+rVV10": 1.33, "optB88-vdW": 1.34, "RPBE": 1.49, "range": "0.23 eV, 17% of their mean size (0.08 eV without RPBE)"}, "reaction_energy_eV": {"rev-vdW-DF2": 0.8, "r²SCAN+rVV10": 0.81, "optB88-vdW": 0.81, "RPBE": 0.98, "range": "0.18 eV, 21% of their mean size (0.01 eV without RPBE)", "signs": "agree"}, "rates": {"about": "By transition-state theory, at kT/h over the highest in free energy of the top and the two sides, with no tunnelling, diffusion or count of equivalent paths. Where two fragments meet, a constant is per site, and is to be multiplied by both coverages. The adsorbate's atoms vibrate harmonically on a rigid slab, with imaginary modes and those under 50 cm⁻¹ raised to that, which understates the entropy of what is loosely bound.", "°C": [200, 300, 400], "forward": {"rev-vdW-DF2_zero_point_change_to_the_top_eV": -0.13, "rev-vdW-DF2_prefactor_over_the_top_at_300_°C_per_s": "8.9e+11", "log10_rate_constant_per_s": {"rev-vdW-DF2": [-0.1, 2.0, 3.5], "r²SCAN+rVV10": [-0.9, 1.4, 3.0], "optB88-vdW": [-0.9, 1.3, 2.9], "RPBE": [-2.5, 0.0, 1.8], "range": [2.4, 2.0, 1.7], "range_without_RPBE": [0.8, 0.7, 0.6]}}, "backward": {"rev-vdW-DF2_zero_point_change_to_the_top_eV": -0.05, "rev-vdW-DF2_prefactor_over_the_top_at_300_°C_per_s": "8.5e+12", "log10_rate_constant_per_s": {"rev-vdW-DF2": [8.5, 9.3, 9.9], "r²SCAN+rVV10": [7.8, 8.7, 9.4], "optB88-vdW": [7.7, 8.7, 9.3], "RPBE": [8.0, 8.9, 9.5], "range": [0.8, 0.6, 0.6], "range_without_RPBE": [0.8, 0.6, 0.6]}}}, "in_rev-vdW-DF2": {"apart": {"CH3*": "C to 1 Si", "CH2*": "C to 1 Rh and 1 Si", "H*": "H to 1 Si"}, "along_the_path": {"before": {"eV_against_the_top_on_the_structures_mesh": -1.26, "parting_C1–H3_Å": 1.1, "bonded": "C to 1 Si"}, "top": {"eV_against_the_top_on_the_structures_mesh": 0.0, "parting_C1–H3_Å": 1.68, "bonded": "C to 1 Rh and 1 Si; H to 1 Rh"}, "after": {"eV_against_the_top_on_the_structures_mesh": -0.16, "parting_C1–H3_Å": 2.34, "bonded": "C to 1 Rh and 1 Si; H to 2 Rh"}}, "at_the_top": {"bonds_to_the_slab_Å": {"C1–Si(s)": [1.85], "C1–Rh(s)": [2.31], "H3–Rh(s)": [1.68]}, "own_bonds_Å": {"C1–H2": 1.1, "C1–H4": 1.09}, "bader_charge_e": -0.72, "bader_charges_e": {"C1": -0.81, "H2": 0.05, "H3": -0.01, "H4": 0.05}, "work_function_eV": {"clean": 4.84, "with_it": 4.69}, "d_band_centre_of_the_bonded_atoms_when_clean_eV": -2.05, "largest_move_of_a_slab_atom_Å": 0.25, "wavenumbers_cm-1": "794i 197 302 451 597 696 874 984 1339 1618 2992 3089", "structure_Å": "C1 0.00 0.00 1.43; H2 -1.03 0.07 1.79; H3 -0.43 1.43 0.66; H4 0.74 0.30 2.17; Rh(s) 0.54 0.94 -0.61; Si(s) 0.34 -1.38 0.24"}}, "run_times": ["a search for a fragment's poses with the learned potential PET-MAD (100 atoms): 172 s on 16 vCPUs (AMD EPYC).", "a search for a step's saddles with the learned potential PET-MAD (100 atoms): 1,159 s on 16 vCPUs (AMD EPYC).", "rev-vdW-DF2 search for a saddle and its ends in our DFT code, with the learned potential PET-MAD choosing the steps, 2 runs (100 atoms): 758 to 810 s each on 16 vCPUs (AMD EPYC).", "rev-vdW-DF2 relaxation of a slab in our DFT code (96 atoms): 34 s on 16 vCPUs (AMD EPYC).", "rev-vdW-DF2 single point on a slab in our DFT code, with a search for lower electronic states, 3 runs (96 to 100 atoms): 20 to 1,890 s each on 16 vCPUs (AMD EPYC, Intel Xeon).", "r²SCAN+rVV10 single point on a slab in our DFT code, with a search for lower electronic states, 2 runs (96 to 100 atoms): 98 to 179 s each on 16 vCPUs (AMD EPYC).", "optB88-vdW single point on a slab in our DFT code, with a search for lower electronic states, 2 runs (96 to 100 atoms): 34 to 69 s each on 16 vCPUs (AMD EPYC, Intel Xeon).", "RPBE single point on a slab in our DFT code, with a search for lower electronic states, 2 runs (96 to 100 atoms): 19 to 25 s each on 16 vCPUs (AMD EPYC).", "searches for saddles and their ends with a learned potential, and not DFT (100 atoms): 14 s on one shared H100.", "rev-vdW-DF2 force constants of an adsorbate by finite differences in our DFT code (100 atoms): 1,054 s on 16 vCPUs (Intel Xeon)."]}